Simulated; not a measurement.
{"formula": "Ca3TeSe2", "space_group": "P-3m1", "property": "dielectric response", "method": {"name": "r²SCAN perturbation theory for the field, and r²SCAN+rVV10 finite displacements for the vibrations, at 0 K", "program": "dft", "known_error": "In our tests against measurements, in r²SCAN, electronic permittivities of main-group and closed-shell compounds were typically 4% too high (65 crystals), and static ones under 20 were 4% off (85, mostly measured at room temperature)."}, "notes": ["The indices and the reflectance, at normal incidence, hold well below the gap and above the vibrations, and the polarisability is by Clausius and Mossotti's relation. A single permittivity is a mean over directions, and the single index and the reflectance follow from the mean electronic permittivity. The principal indices are listed lowest first, and the birefringence is their spread.", "Tensors have x along a and y in the plane of a and b, and a Born tensor is that of the atom at its site's listed position, with a row for each direction of the field. An element's sites are numbered in the structure's order.", "The listed frequencies are harmonic, at Γ and transverse, with each degenerate set given once. Stability away from Γ wasn't calculated.", "The values leave out spin–orbit coupling.", "The remaining notes are on the crystal's structure and ground state.", "The gap in r²SCAN+rVV10 is typically 20 to 30% too narrow, by our tests.", "With spin–orbit coupling a gap in r²SCAN+rVV10 is usually too narrow, so it needn't be nearer the real one than the gap without."], "structure": {"cell": {"a": 4.276, "c": 10.509}, "sites": [["Ca", "1a", 0, 0, 0], ["Ca", "2d", "1/3", "2/3", 0.3185], ["Te", "1b", 0, 0, 0.5], ["Se", "2d", "1/3", "2/3", 0.8405]], "relaxed_in": "r²SCAN+rVV10", "starting_structure": "a calculated one from the Open Quantum Materials Database"}, "values": {"static_permittivity": 11.1, "electronic_permittivity": 5.45, "ionic_permittivity": 5.63, "refractive_index": 2.33, "principal_refractive_indices": [2.326, 2.339, 2.339], "birefringence": 0.013, "reflectance_below_the_gap": 0.16, "electronic_polarisability_Å3_per_formula_unit": 23.7, "static_permittivity_tensor": [[11.1, 0, 0], [0, 11.1, 0], [0, 0, 11.1]], "electronic_permittivity_tensor": [[5.47, 0, 0], [0, 5.47, 0], [0, 0, 5.41]], "born_charges_e": [{"site": "Ca1", "mean": 2.4, "tensor": [[2.38, 0, 0], [0, 2.38, 0], [0, 0, 2.44]]}, {"site": "Ca2", "mean": 2.31, "tensor": [[2.31, 0, 0], [0, 2.31, 0], [0, 0, 2.32]]}, {"site": "Te", "mean": -2.22}, {"site": "Se", "mean": -2.4, "tensor": [[-2.39, 0, 0], [0, -2.39, 0], [0, 0, -2.42]]}], "infrared_active_frequencies_cm-1": [85, 118, 161, 176, 178, 251], "permittivity_that_each_adds": [0.0, 0.0, 0.0, 3.75, 1.88, 0.0], "other_optical_frequencies_cm-1": [96, 132, 165, 249], "highest_polar_longitudinal_frequency_cm-1": 254}, "ground_state": {"method": "r²SCAN+rVV10", "program": "dft", "energy_above_hull_meV_per_atom": 18, "magnetic_order": "none"}, "notes_on_the_results": {"notes": ["Of the 5.63 that the ions add to the mean permittivity, 3.75 comes from the vibration at 176 cm⁻¹ (kinetic energy 69% Ca and 24% Se) and 1.88 from that at 178 cm⁻¹ (69% Ca and 23% Se). The polar vibrations' mean frequency, weighted by what each adds and taken over inverse squares, is 177 cm⁻¹.", "The lowest optical vibration's kinetic energy is 53% Te, 31% Se and 17% Ca, and the highest one's 91% Ca.", "The structure's symmetry forbids piezoelectricity."]}, "run_times": {"this_property": ["r²SCAN+rVV10 finite-difference Γ-point phonons with their ground state (6 atoms, 144 k-points): 19 s on 16 vCPUs (AMD EPYC).", "r²SCAN DFPT permittivity and Born charges with their ground state (6 atoms, 144 k-points, further k-points of its own for the field's response): 19 s on 16 vCPUs (AMD EPYC).", "Together these used 10 vCPU-minutes."]}}